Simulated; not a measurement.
{"formula": "Pr6Fe13Tl", "space_group": "I4/mcm", "property": "electric field gradients and quadrupole couplings", "method": {"name": "r²SCAN", "program": "our DFT code", "known_error": "In our tests on 74 crystals, none a known magnet or with a U, 83 quadrupole couplings lay typically 10% from the measured ones, but small ones can be far off, and in four salts with nearly degenerate d orbitals Fe's Mössbauer splittings were mostly 1.6 to 3 times too large."}, "notes": ["The gradients are for atoms at rest. Vzz is the tensor's principal value of largest size. A site's number counts its element's sites in the structure's order.", "Spin–orbit coupling is left out, which can move the gradients at and beside Tl. In our tests it moved some heavy elements' by next to nothing, and Bi's in Bi₂Se₃ by over half.", "We haven't compared a gradient at Tl with measurement, so the known error doesn't cover it.", "The gradients are those of the magnetic state, whose order, uneven filling of the orbitals or slight distortion can give a site a gradient or an asymmetry that the structure's symmetry forbids. Where it makes a site's atoms differ, the largest is given.", "In our tests on five metals of lanthanides with 4f in the core, each relaxed in both codes, our DFT code's and VASP's gradients at atoms other than the lanthanide and Pt differed by up to a quarter, and small ones and their asymmetries by more.", "The remaining notes are on the crystal's structure and ground state.", "Pr is calculated as trivalent, with its 4f electrons held in the core, so their moment and levels are left out. Its PAW file is pslibrary's, regenerated with an added f projector that was set by agreement with VASP.", "r²SCAN puts the magnetic metals Cr, Fe and Co too low in energy beside many of their compounds, so one that has been made can seem unstable, most of all where that element is among its competing phases.", "The ground state's values with spin–orbit coupling are our DFT code's without it, plus the changes that VASP finds in r²SCAN, since our DFT code can't add it with our PAW files that hold 4f electrons in the core.", "r²SCAN can give a metal moments that are too large, or that the real one lacks, and can choose the wrong order."], "caution": "Some of these results are doubtful; see the notes after them.", "structure": {"cell": {"a": 8.13, "c": 24.016}, "sites": [["Pr", "8f", 0, 0, 0.1061], ["Pr", "16l", 0.1614, 0.6614, 0.1861], ["Fe", "4d", 0, 0.5, 0], ["Fe", "16k", 0.067, 0.2086, 0], ["Fe", "16l", 0.112, 0.612, 0.4096], ["Fe", "16l", 0.1784, 0.6784, 0.0569], ["Tl", "4a", 0, 0, 0.25]], "relaxed_in": "r²SCAN", "starting_structure": "a calculated one from the Materials Project"}, "values": {"sites": {"Pr1": {"Vzz_1e21_V_per_m2": null}, "Pr2": {"Vzz_1e21_V_per_m2": null}, "Fe1": {"Vzz_1e21_V_per_m2": 1.18, "asymmetry": 0.78, "Vzz_axis": "along c"}, "Fe2": {"Vzz_1e21_V_per_m2": -3.57, "asymmetry": 0.04, "Vzz_axis": "at right angles to c"}, "Fe3": {"Vzz_1e21_V_per_m2": -3.61, "asymmetry": 0.24, "Vzz_axis": "towards a neighbouring Fe"}, "Fe4": {"Vzz_1e21_V_per_m2": -3.08, "asymmetry": 0.14, "Vzz_axis": "at 38° to its shortest bond (to Fe)"}, "Tl": {"Vzz_1e21_V_per_m2": -8.8, "asymmetry": 0.0}}}, "ground_state": {"method": "r²SCAN", "program": "our DFT code", "energy_above_hull_meV_per_atom": 27, "magnetic_order_without_4f_moments": "ferromagnetic", "kind_of_order_is_decided_in_this_method": false}, "notes_on_the_results": {"notes": ["In 10²¹ V/m², Vzz comes out as +0.38 (asymmetry 0.00) at Pr1 and −2.98 (asymmetry 0.13) at Pr2. That isn't given as a value, since the 4f electrons are frozen as a round shell, which leaves out their own gradient.", "By Löwdin's projections, Fe2's d orbitals hold 6.75 electrons, and dxy + dx²−y² − (dxz + dyz)/2 − dz² is −0.06, with z along the axis of Vzz; Fe3's d orbitals hold 6.68 electrons, and dxy + dx²−y² − (dxz + dyz)/2 − dz² is −0.07, with z along the axis of Vzz; Fe4's d orbitals hold 6.75 electrons, and dxy + dx²−y² − (dxz + dyz)/2 − dz² is −0.04, with z along the axis of Vzz. These counts move charge from anions to cations, so they compare only between sites with like neighbours, and to about 0.03 electron. A positive imbalance makes Vzz more positive, but uneven p orbitals, which aren't counted, often outweigh it.", "At Tl, a coarser mesh of k-points may change the gradient by up to a quarter, or by 0.04 × 10²¹ V/m² where it is small.", "The remaining notes are on the crystal's structure and ground state.", "The magnetic order is undecided, since the lowest states are too close to rank with confidence."]}, "run_times": {"this_property": ["Our DFT code, r²SCAN single point with electric field gradients, 2 runs (40 atoms, spin-polarised): 2.0 min (75 k-points) and 3.2 min (147 k-points) on 16 vCPUs (Intel Xeon).", "Our DFT code, r²SCAN single point (40 atoms, 128 k-points, spin-polarised): 5.6 min on 16 vCPUs (AMD EPYC).", "Together these used 2.9 vCPU-hours."]}}